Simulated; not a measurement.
{"formula": "CsCuF4", "space_group": "I4/mcm", "property": "effective masses", "method": {"name": "r²SCAN without spin–orbit coupling or phonons, as the bare bands' conductivity masses, averaged over each edge's carriers at 300 K", "program": "The DFT code and BoltzTraP2 26.3.1"}, "notes": ["A carrier's mass is the harmonic mean over directions.", "The distance to the next band is the least at one k-point, among the states within 0.1 eV of the edge.", "Coordinates of k are in the reciprocal axes of the conventional cell.", "The remaining notes are on the crystal's structure and ground state.", "A real form can lie above another if it is made at high pressure or temperature. DFT can also misrank two forms, as r²SCAN puts rutile above anatase, and hcp Co above bcc.", "In our tests on oxides and fluorides of Cu or Ag that is beyond divalent, the gap in r²SCAN was typically 45 to 65% narrower than HSE06's, which may itself be too wide."], "caution": "Some of these results are doubtful; see the notes after them.", "structure": {"cell": {"a": 6.203, "c": 12.261}, "sites": [["Cs", "4a", 0, 0, 0.25], ["Cu", "4d", 0, 0.5, 0], ["F", "16l", 0.1415, 0.6415, 0.1005]], "relaxed_in": "r²SCAN", "starting_structure": "a calculated one from the Materials Project"}, "values": {"electron_mass_mₑ": 11, "electron_masses_by_direction_mₑ": {"in the ab plane": 19, "along c": 6.3}, "electron_density_of_states_mass_mₑ": 15, "effective_density_of_conduction_states_at_300_K_per_cm3": 1.4e+21, "conduction_bottom_at": "zone-boundary point k = (0.5, 0.5, 0)", "distance_to_the_next_conduction_band_eV": 0.0, "hole_mass_mₑ": 15, "hole_masses_by_direction_mₑ": {"in the ab plane": 20, "along c": 10}, "hole_density_of_states_mass_mₑ": 20, "effective_density_of_valence_states_at_300_K_per_cm3": 2.2e+21, "valence_top_at": "Γ", "distance_to_the_next_valence_band_eV": 0.0}, "ground_state": {"method": "r²SCAN", "program": "dft", "energy_above_hull_meV_per_atom": 62, "magnetic_order": "none"}, "notes_on_the_results": {"notes": ["With spin–orbit coupling the valence top is at the zone-boundary point k = (0.5, 0.5, 0), so the holes' masses may differ from these.", "The gap of these bands, 2.07 eV, is well under HSE06's with spin–orbit coupling, 4.14, but HSE06 can overstate the gaps of such compounds, so either may be the nearer.", "The remaining notes are on the crystal's structure and ground state.", "The crystal lies 62 meV per atom above another structure of this formula, one from our own calculations in space group P4/mmm."], "on_the_method": {"known_error": "We have no test on bands as narrow as its electrons' and holes', whose masses depend strongly on the functional, and whose real carriers often hop as small polarons."}}, "run_times": {"this_property": ["r²SCAN single point with band energies, 3 runs (12 atoms, 36 k-points): from 7 s (bands at 1 k-point) to 13 s (bands at 60 k-points) on 4 vCPUs (AMD EPYC), summing to 30 s.", "r²SCAN single point with band energies, 3 runs (12 atoms, 36 k-points): from 8 s (bands at 174 k-points) to 24 s (bands at 320 k-points) on 16 vCPUs (AMD EPYC), summing to 50 s.", "BoltzTraP2, band interpolation and Boltzmann transport (12 atoms, 10 bands, 228 irreducible k-points): 6 s on 4 vCPUs (Intel Xeon).", "Together these used 16 vCPU-minutes."]}}